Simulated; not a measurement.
{"formula": "CeHS", "space_group": "P6_3/mmc", "property": "orbital make-up of the electronic states", "method": {"name": "r²SCAN, with Löwdin's projections of the states", "program": "our DFT code", "known_error": "In our tests on 61 crystals, our DFT code and VASP agreed within 0.05 eV on a centre and 1 point on a share nine times in ten, but another choice of orbitals often changes a share by 10 to 60% of itself, and typically moves a centre by 0.1 eV, or by 0.3 for an early metal's d and 0.7 for a metal's p."}, "notes": ["Our DFT code projects the states on free atoms' orbitals, made orthogonal by Löwdin's method, and our own script averages over energy, so counts and shares are approximate.", "A shell's centre is the mean energy of the middle 80% of its filled states, over all its element's atoms, and its marks are the means around their 10% and 90% points. Its count includes its share of the bonds, so a formally empty shell has one too.", "Energies are from the valence-band top, and states are counted down to −12 eV, or −17 for Ce 5d and S 3p. A shell may have gaps between its marks, so its centre is a mean and needn't be a level. Weight in a distant band can pull a mark far out, and the centre too.", "The shares of the highest filled and the lowest empty state are means over any states that are degenerate with them. Those within 0.3 eV can differ, since a flatter band nearby can outweigh that state.", "The rest of the states lies in shells that aren't named, such as most elements' outer s, or in no orbital, as between the atoms. Most metals' empty p shells aren't projected on, so their neighbours' counts and shares take in part of that weight.", "The d shell of Ce is wide enough to take in part of the neighbours' states, so its weight in the filled states can be too high.", "These states are calculated without spin–orbit coupling, which would split Ce 4f.", "The remaining notes are on the crystal's structure and ground state.", "r²SCAN leaves the 4f electron of trivalent Ce at the Fermi level, which can make an insulator a metal. A partly filled 4f shell has several states in r²SCAN, and a calculation can end in one that is up to 0.1 eV per atom above the lowest.", "Beside the open 4f shell of trivalent Ce, Eu or Yb, the gap in r²SCAN usually opens at the 4f levels, and was 4 to 8 times too narrow in our tests on five oxides.", "r²SCAN can choose the wrong magnetic order, or give one to a crystal that really has none."], "caution": "The crystal's structure or ground state is in some doubt; see the notes after the results.", "values": {"filled_shells": {"Ce 5d": {"electrons_per_atom": 1.8, "centre_eV": null, "lower_mark_eV": null, "upper_mark_eV": -2.7}, "Ce 4f": {"electrons_per_atom": 1.2, "centre_eV": -0.49, "lower_mark_eV": -3.0, "upper_mark_eV": -0.1}, "H 1s": {"electrons_per_atom": 1.1, "centre_eV": -3.74, "lower_mark_eV": -5.3, "upper_mark_eV": -2.5}, "S 3p": {"electrons_per_atom": 4.6, "centre_eV": -3.67, "lower_mark_eV": -5.0, "upper_mark_eV": -2.7}}, "shares_within_0.3_eV_of_the_valence_band_top_percent": {"Ce 4f": 96, "Ce 5d": 2, "S 3p": 1}, "shares_within_0.3_eV_of_the_conduction_band_bottom_percent": {"Ce 4f": 74, "Ce 5d": 21, "S 3p": 1, "H 1s": 1, "the rest": 3}, "shares_of_the_highest_filled_state_percent": {"Ce 4f": 92, "S 3p": 4, "Ce 5d": 2, "H 1s": 1}, "shares_of_the_lowest_empty_state_percent": {"Ce 5d": 53, "Ce 4f": 38, "H 1s": 2, "the rest": 8}, "other_spins_edge_below_the_valence_band_top_eV": 2.24, "other_spins_edge_above_the_conduction_band_bottom_eV": 0.23, "top_and_bottom_have_opposite_spins": false}, "structure": {"cell": {"a": 3.987, "c": 7.575}, "sites": [["Ce", "2c", "1/3", "2/3", 0.25], ["H", "2d", "1/3", "2/3", 0.75], ["S", "2a", 0, 0, 0]], "relaxed_in": "r²SCAN", "starting_structure": "a calculated one from the Alexandria database"}, "ground_state": {"method": "r²SCAN", "program": "our DFT code", "energy_above_hull_meV_per_atom": 0, "magnetic_order": "ferromagnetic", "kind_of_order_is_decided_in_this_method": false}, "notes_on_the_results": {"notes": ["Part of Ce 5d lies far down, among the s bands, which pull its lower mark down to −9.8 eV, and can pull its centre too, which comes out at −4.15 eV, so neither is given as a value.", "The remaining notes are on the crystal's structure and ground state.", "The magnetic order is undecided, since the lowest states are too close to rank with confidence.", "The gap depends on the order: in r²SCAN and on the same k-points, another state, with opposed spins and no net moment, has a gap that is 0.23 eV wider.", "A distortion to a lower symmetry strains the crystal by up to 0.4% and shifts atoms by up to 0.02 Å, which is averaged out in the structure that is given."]}, "run_times": {"this_property": ["Our DFT code, r²SCAN single point with density of states (24 atoms, 80 k-points, 448-point k-mesh for the density of states, spin-polarised): 2.7 min on 16 vCPUs (Intel Xeon)."]}}